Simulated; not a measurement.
{"formula": "CaTi2O5", "space_group": "Pmmn", "property": "quasiparticle band gap", "method": {"name": "G₀W₀ from r²SCAN with the DFT code's correction for the incomplete basis, without phonons or spin–orbit coupling", "program": "The DFT code, with the basis correction from", "known_error": "In our tests on 28 compounds of Ti, V or Cr, G₀W₀ from r²SCAN with the basis correction and the self-energy's diagonal alone missed 9 measured band gaps by 0.3 eV on average (by 6% in the median) and by 0.9 at worst, and was too wide in 7 and too narrow in 2. It lay from 0.27 eV below to 2.61 eV above the 19 measured optical gaps, which excitons can lower, and differed from them by 32% in the median. Spin–orbit coupling was included in 24 of those tests."}, "notes": ["Excitons absorb light below this gap: by some tens of meV in a covalent semiconductor, by up to several tenths of an eV in an oxide, and by 1 to 4 eV where molecular ions or separate groups, such as NO₂⁻ or VO₄³⁻, hold them.", "Coordinates of k are in the reciprocal axes of the conventional cell."], "caution": "Some of these results are doubtful; see the notes after them.", "structure": {"origin_choice": 2, "cell": {"a": 3.607, "b": 11.599, "c": 4.902}, "sites": [["Ca", "2a", 0.25, 0.25, 0.1376], ["Ti", "4e", 0.25, 0.5982, 0.394], ["O", "2b", 0.25, 0.75, 0.54], ["O", "4e", 0.25, 0.0757, 0.4676], ["O", "4e", 0.25, 0.6271, 0.0525]], "relaxed_in": "r²SCAN", "starting_structure": "a calculated one from the Materials Project"}, "values": {"band_gap_eV": 5.34, "gap_type": "indirect, but nearly direct", "valence_top_at": "zone-boundary point k = (0, 0, 0.5)", "conduction_bottom_at": "Γ", "least_direct_gap_eV": 5.36, "least_direct_gap_at": "Γ", "numerical_error_eV": 0.26, "quasiparticle_weight_at_valence_top": 0.75, "quasiparticle_weight_at_conduction_bottom": 0.76, "gap_between_the_same_states_in_r²SCAN_eV": 3.56, "gap_between_the_same_states_with_bare_exchange_eV": null}, "ground_state": {"method": "r²SCAN", "program": "dft", "energy_above_hull_meV_per_atom": 24, "band_gap_eV": 3.53, "magnetic_order": "none"}, "notes_on_the_results": {"notes": ["Other k-points, in another valley or along a flat band, lie so near an edge in energy that whether the gap is direct is too close to tell. Taken at face value, the valence band is 0.01 eV lower at Γ than at the zone-boundary point k = (0, 0, 0.5), and the conduction band is 0.04 eV higher at a point near k = (0, 0, 0.29) than at Γ.", "In r²SCAN the valence-band top is at Γ, where G₀W₀'s band is too near its own top to tell which is higher.", "On 30 k-points, with the screening and the empty bands cut off at 100 eV, G₀W₀'s gap is an unconverged 5.41 eV between the final edge states. Extrapolating the mesh, from 16 and 30 points, changes that by −0.02 eV. The DFT code's own correction for the incomplete basis, taken from two further runs on that finer mesh, one without it and one with it and with the program's own choice of bands and screening cutoff, changes it by −0.05 eV. An edge lies between the mesh's points, where the correction is interpolated. The numerical error is about ±0.26 eV, mostly from the basis. The basis's share of that error isn't measured for this crystal, but is taken as 40% of the correction, and at least 0.25 eV.", "An edge lies at a k-point that only the coarser mesh has, so the gap with bare exchange isn't given.", "The compact d levels of Ti converge very slowly with the basis in GW, so where they form a band edge, the gap rests on the DFT code's correction for that basis, and may be off by a few tenths of an eV. Its accuracy isn't established for Ti, where the error may be larger.", "As is usual, this G₀W₀ takes only the self-energy's diagonal, and linearises the quasiparticle equation. The weights Z are from the runs without the basis correction.", "The DFT code gives the quasiparticle levels and their correction for the basis, and our own scripts extrapolate them in k-points and interpolate them onto a denser mesh of k-points.", "The remaining notes are on the crystal's structure and ground state.", "The crystal lies 24 meV per atom above another structure of this formula, one built by analogy with a form of CaGe₂O₅, in space group Pbam."]}, "run_times": {"this_property": ["G₀W₀@r²SCAN quasiparticle energies with their ground state (16 atoms, 16 k-points, 530 bands, 100 eV screening cutoff): 42 s on 4 vCPUs (AMD EPYC).", "G₀W₀@r²SCAN quasiparticle energies with their ground state (16 atoms, 30 k-points, 530 bands, 100 eV screening cutoff): 27 s on 16 vCPUs (AMD EPYC).", "r²SCAN single point with band energies (16 atoms, 48 k-points, bands at 17 k-points): 8 s on 4 vCPUs (AMD EPYC 9R45).", "G₀W₀@r²SCAN quasiparticle energies without the basis correction, with their ground state (16 atoms, 30 k-points, 530 bands, 100 eV screening cutoff): 8.8 min on 4 vCPUs (Intel Xeon).", "G₀W₀@r²SCAN quasiparticle energies with the basis correction, with their ground state (16 atoms, 30 k-points, 375 bands, 100 eV screening cutoff): 8.1 min on 4 vCPUs (Intel Xeon).", "Together these used 78 vCPU-minutes."]}}